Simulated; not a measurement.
{"material": "amorphous Sb₆Se₉₄", "family": "selector and phase-change alloys", "design": {"base": "Se", "second": "Sb", "second_percent": 6, "third": null, "third_percent": 0, "fourth": null, "fourth_percent": 0}, "nominal_atomic_percent": {"Sb": 6.0, "Se": 94.0}, "method": "One cell of this glass, which learned potentials quenched from the melt and DFT then relaxed. One cell's values scatter about the glass's. The melts were cooled under a load, which was chosen to bring six trial glasses near their measured densities. So fast a quench leaves more disorder than a real glass has, and the composition may really crystallise or unmix. VASP then calculated the cells in r²SCAN+rVV10 at one k-point, without spin. A cell counts as relaxed if no force is over 0.15 eV/Å. A learned potential proposes how the ions follow a strain or a field, and directions in which it slides are pinned. That can leave one cell's modulus a fifth too high. The moduli are Voigt's averages, an upper bound. Neighbours are counted within 0.4 Å of the sum of their covalent radii but not across four-membered rings, and their means are over the atoms. The mean bond length averages each kind of bond's median. The formation energy is from the elements' crystals and molecules, whose runs had their own cutoff and k-meshes, with no correction. The electrons' responses are plain r²SCAN's. The spectrum is of independent electrons on a finer mesh, with the empty bands raised by HSE06's shift. Tauc's line is fitted where α is 100,000 to 400,000 per cm. The index is at 1550 nm, from that spectrum alone. The index leaves out the defects' absorption, below the Tauc gap or under 0.25 eV in r²SCAN. A nearly gapless cell's index can be a fifth from the others'.", "check_against_measurements": {"summary": "Against measurements on chalcogenide films and glasses, this method's mean error, and its root-mean-square error in a change, were: density 3% low and 4% (32 cases, and 1 with no value); Young's modulus 14% low and 20% (32 cases); index 7% high and 11% (18 cases); dielectric constant κ 4% high and 24% (8 cases, and 2 with no value); Tauc gap 22% low and 29% (27 cases). Over amorphous materials of all sorts, they were 1% high and 2% for 50 bond lengths, and 1% high and 13% for 53 coordination numbers. Between like materials the Tauc gap did no better than predicting no change. There were too few cases to judge dielectric constant κ. No formation energy or thermal conductivity was compared.", "properties": {"density": {"bar": "met", "least_change_taken_as_resolved": "10%"}, "Young's modulus": {"bar": "missed, with an error in a change of 20%, against a bar of 13% and 44% for predicting no change", "least_change_taken_as_resolved": "22%"}, "refractive index": {"bar": "missed, with an error in a change of 11%, against a bar of 3.5% and 22% for predicting no change", "least_change_taken_as_resolved": "13%"}, "mean bond length": {"bar": "missed, with an error in a change of 2.7% among films, against a bar of 2% and 22% for predicting no change", "least_change_taken_as_resolved": "4%"}, "mean coordination number": {"bar": "missed, with an error in a change of 13% (15% among films), against a bar of 10% and 69% for predicting no change", "least_change_taken_as_resolved": "17%"}}, "failed": {"Tauc gap, between like materials": "an error in a change of 29%, against a bar of 9% and 24% for predicting no change"}}, "atoms_in_the_cell": {"Sb": 6, "Se": 94}, "density_g_per_cm3": 4.296, "youngs_modulus_gpa": 13.819, "mean_coordination": 2.06, "mean_bond_length_angstrom": 2.411, "formation_energy_ev_per_atom": 0.07, "static_dielectric_constant": 11.343, "refractive_index": 2.791, "tauc_gap_ev": 1.342, "bulk_modulus_gpa": 11.711, "shear_modulus_gpa": 5.301, "electronic_dielectric_constant": 8.197, "hse06_gap_between_levels_at_gamma_ev": 0.603, "failures": [], "structure_from_the_learned_potential": {"cubic_cell_side_angstrom": 14.637, "positions_angstrom": {"Sb": [[4.544, 5.436, 7.656], [5.742, 4.075, 0.491], [8.338, 5.807, 6.782], [6.998, 10.825, 3.157], [5.257, 0.643, 12.487], [5.508, 14.108, 3.016]], "Se": [[2.154, 13.069, 7.357], [9.747, 13.978, 13.311], [11.515, 4.527, 7.57], [8.245, 8.298, 6.026], [14.048, 0.562, 13.27], [5.953, 9.572, 11.02], [9.525, 8.558, 10.78], [12.071, 1.21, 1.741], [0.967, 5.26, 10.287], [14.257, 13.467, 9.799], [11.036, 11.525, 4.8], [10.002, 10.428, 1.813], [8.565, 2.61, 3.018], [3.185, 2.608, 13.35], [14.544, 3.42, 7.87], [11.125, 12.56, 8.242], [9.242, 10.445, 14.221], [3.988, 8.613, 8.05], [6.19, 9.221, 1.159], [2.058, 11.974, 2.28], [10.492, 2.892, 8.957], [2.833, 11.881, 10.224], [5.316, 12.084, 7.602], [4.732, 11.774, 3.961], [6.672, 2.639, 11.466], [12.74, 7.145, 11.66], [10.822, 11.887, 13.285], [0.99, 8.361, 2.855], [11.546, 14.54, 7.117], [12.922, 0.031, 3.587], [13.066, 9.317, 7.307], [14.063, 6.856, 9.695], [1.417, 4.996, 14.328], [12.177, 9.433, 5.156], [14.578, 10.235, 12.745], [11.106, 4.639, 13.055], [14.037, 10.346, 0.434], [5.5, 6.023, 5.273], [6.784, 5.627, 8.894], [7.923, 5.476, 0.914], [3.037, 6.399, 11.002], [11.944, 12.574, 2.926], [13.039, 1.94, 11.637], [8.859, 14.181, 11.152], [14.212, 6.468, 0.074], [8.132, 10.424, 11.086], [3.027, 12.297, 12.55], [4.171, 14.172, 6.891], [1.736, 1.931, 8.172], [6.733, 13.279, 11.34], [14.068, 6.629, 2.388], [11.004, 2.319, 12.765], [0.7, 13.304, 5.531], [11.04, 6.033, 4.529], [11.827, 4.025, 3.435], [3.298, 6.405, 14.416], [3.17, 3.134, 11.097], [2.367, 0.511, 3.153], [12.069, 12.989, 10.368], [2.86, 3.213, 5.506], [11.605, 8.69, 1.877], [1.626, 1.433, 10.432], [9.684, 1.33, 7.441], [0.764, 9.29, 7.127], [2.928, 8.551, 10.189], [6.99, 0.466, 5.162], [9.37, 3.641, 1.045], [2.94, 2.881, 3.219], [12.588, 9.479, 11.766], [6.185, 2.596, 2.65], [7.283, 1.804, 13.612], [1.134, 7.074, 6.366], [5.749, 10.596, 13.98], [13.983, 1.904, 0.537], [2.397, 7.329, 4.398], [0.609, 11.282, 9.756], [8.857, 7.256, 12.689], [8.184, 13.18, 5.678], [3.393, 10.265, 13.647], [5.973, 8.35, 5.296], [6.157, 9.428, 8.623], [2.577, 0.561, 0.807], [4.39, 13.754, 0.379], [10.409, 6.492, 8.219], [13.955, 3.595, 4.246], [0.92, 11.351, 4.228], [10.113, 7.022, 2.653], [9.118, 5.15, 11.808], [4.327, 5.902, 1.824], [5.027, 3.098, 6.464], [7.46, 12.859, 7.914], [0.244, 12.495, 0.825], [13.544, 2.193, 6.116], [7.631, 12.994, 1.917]]}}, "structure_relaxed_by_dft": {"cubic_cell_side_angstrom": 14.661, "positions_angstrom": {"Sb": [[4.393, 5.495, 7.714], [5.63, 3.989, 0.547], [8.145, 5.741, 6.86], [7.167, 10.784, 3.059], [5.385, 0.913, 12.215], [5.588, 14.084, 2.919]], "Se": [[2.325, 12.968, 7.223], [9.933, 14.128, 13.271], [11.498, 4.555, 7.502], [8.214, 8.234, 6.077], [14.051, 0.58, 13.396], [6.011, 9.733, 10.947], [9.641, 8.733, 10.739], [11.75, 0.952, 1.579], [1.027, 5.191, 10.386], [14.388, 13.505, 9.276], [10.967, 11.371, 4.838], [10.192, 10.611, 1.672], [8.456, 2.095, 2.775], [3.172, 2.607, 13.423], [14.603, 3.389, 7.89], [11.089, 12.564, 8.348], [9.361, 10.618, 14.125], [3.882, 8.618, 8.083], [6.36, 9.298, 0.971], [2.275, 11.942, 2.252], [10.778, 2.869, 9.016], [2.981, 12.034, 10.3], [5.306, 12.159, 7.554], [4.893, 11.777, 3.885], [6.862, 2.933, 11.551], [12.921, 7.307, 11.593], [10.966, 12.014, 13.132], [0.328, 8.086, 3.203], [11.299, 14.461, 7.014], [12.456, 0.048, 3.641], [12.975, 9.241, 7.362], [14.209, 6.798, 9.647], [1.404, 5.077, 14.248], [11.975, 9.32, 5.219], [0.057, 10.514, 12.676], [11.114, 4.793, 13.265], [14.258, 10.344, 0.366], [5.366, 6.122, 5.345], [6.617, 5.738, 8.997], [7.725, 5.386, 1.299], [3.072, 6.379, 11.088], [12.726, 12.397, 3.469], [13.043, 2.022, 11.778], [9.079, 14.482, 11.125], [14.226, 6.513, 14.611], [8.203, 10.574, 10.912], [3.01, 12.48, 12.631], [4.224, 14.269, 6.66], [1.7, 1.822, 8.228], [6.931, 13.573, 11.197], [13.768, 6.31, 2.234], [10.993, 2.47, 12.896], [0.699, 12.793, 5.539], [10.79, 6.031, 4.435], [11.628, 3.941, 3.536], [3.316, 6.445, 14.535], [3.079, 2.869, 11.083], [2.66, 0.313, 3.282], [12.286, 13.25, 10.255], [2.715, 3.235, 5.571], [11.645, 8.753, 1.757], [1.433, 1.212, 10.465], [9.634, 1.342, 7.689], [0.631, 9.24, 7.031], [2.856, 8.499, 10.25], [7.04, 0.425, 5.09], [9.302, 3.686, 1.174], [2.948, 2.725, 3.309], [12.766, 9.645, 11.691], [6.106, 2.477, 2.735], [7.344, 1.917, 13.665], [1.114, 6.971, 6.558], [5.893, 10.774, 13.912], [13.825, 1.746, 0.723], [2.077, 7.125, 4.383], [0.793, 11.404, 9.726], [9.2, 7.63, 12.833], [8.149, 13.17, 5.663], [3.502, 10.47, 13.697], [5.938, 8.438, 5.334], [6.061, 9.499, 8.544], [2.815, 0.712, 0.836], [4.586, 13.874, 0.415], [10.257, 6.394, 8.271], [13.824, 3.614, 4.268], [1.405, 10.987, 4.227], [10.054, 7.129, 2.521], [9.075, 5.418, 12.154], [4.222, 5.817, 1.947], [4.905, 3.149, 6.493], [7.439, 12.977, 7.947], [0.269, 12.481, 1.044], [13.511, 2.198, 6.153], [7.79, 13.022, 1.911]]}}, "run_times": ["melt and quench on a learned NEP in LAMMPS, and an anneal on PET-MAD-S 1.6, 6 runs (100 atoms): 700 to 732 s each on 4 vCPUs (Intel Xeon).", "r²SCAN+rVV10 relaxation in VASP, 6 runs (100 atoms): 692 to 1,727 s each on 16 vCPUs (AMD EPYC, Intel Xeon).", "r²SCAN response to a field in VASP, 4 runs (100 atoms): 1,828 to 3,746 s each on 16 vCPUs (AMD EPYC, Intel Xeon).", "r²SCAN+rVV10 force constants in VASP, 3 runs (100 atoms): 477 to 1,543 s each on 16 vCPUs (AMD EPYC, Intel Xeon).", "r²SCAN+rVV10 elastic constants in VASP, 6 runs (100 atoms): 804 to 1,468 s each on 16 vCPUs (AMD EPYC, Intel Xeon).", "HSE06 levels in VASP, 4 runs (100 atoms): 191 to 447 s each on 16 vCPUs (AMD EPYC, Intel Xeon).", "r²SCAN optical spectrum in VASP, 4 runs (100 atoms): 431 to 1,025 s each on 16 vCPUs (AMD EPYC, Intel Xeon).", "r²SCAN+rVV10 force constants in VASP, with no result: 467 s on 16 vCPUs (AMD EPYC)."]}